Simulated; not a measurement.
{"formula": "ZnGa2SiAs4", "space_group": "I-42m", "property": "self-trapping of a carrier as a small polaron", "of": {"carrier": "hole"}, "method": {"name": "r²SCAN supercell at one k-point, searched from several distortions in PBEsol, with the carrier's self-interaction avoided by taking its energy from an orbital of the distorted, neutral cell and its forces from a run with a twentieth of it", "program": "VASP 6.6.1, with our DFT code for the permittivities", "known_error": "In 34 cases in oxides and halides, of which only three were free holes, it agreed with measurement on whether a carrier traps itself."}, "notes": ["A starting distortion around a single atom was calculated for As and Ga, and for no other element.", "The remaining notes are on the crystal's structure and ground state.", "The gap in r²SCAN is typically 20 to 30% too narrow, by our tests."], "structure": {"cell": {"a": 5.637, "c": 11.126}, "sites": [["Zn", "2a", 0, 0, 0], ["Ga", "4d", 0, 0.5, 0.25], ["Si", "2b", 0, 0, 0.5], ["As", "8i", 0.2435, 0.2435, 0.3781]], "relaxed_in": "r²SCAN", "starting_structure": "a calculated one from the Alexandria database"}, "values": {"trapping_energy_eV": 0.0}, "ground_state": {"method": "r²SCAN", "program": "our DFT code", "energy_above_hull_meV_per_atom": 1, "magnetic_order": "none"}, "notes_on_the_results": {"notes": ["The supercell has 48 atoms, and its images lie 10.5 Å apart. In that cell, at one mean-value k-point, away from Γ, VASP relaxed two starting distortions with PBEsol, in which none bound the hole, and then the likeliest of them with r²SCAN. In r²SCAN, at that k-point, the undistorted cell's highest filled orbital is 74% on As, 14% on Ga and 8% on Zn, counting only what lies within spheres about the atoms.", "No self-trapped hole was found. From the likeliest starting structure it spread too far to count as localised in both functionals, even when the forces that it exerts on the atoms were artificially increased. So the trapping energy is given as 0. A large polaron, wider than the cell, isn't ruled out."]}, "run_times": {"this_property": ["Our DFT code, r²SCAN single point (8 atoms, 75 k-points): 11 s on 4 vCPUs (AMD EPYC).", "Our DFT code, r²SCAN DFPT Γ-point phonons, permittivity and Born charges with their ground state (8 atoms, 147 k-points, 8×8×8 k-mesh for the density and further k-points of its own for the field's response): 42 s on 16 vCPUs (AMD EPYC)."]}}